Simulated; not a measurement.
{"property": "core-level binding energies and their shifts (XPS)", "surface": "hydroxylated β-Ga₂O₃(010), with 5.8 terminal OH and 5.8 bridging OH per nm²", "species": "What this step leaves on the surface.", "step": "Surface group's replacement, on hydroxylated β-Ga₂O₃(010), with 5.8 terminal OH and 5.8 bridging OH per nm²: AcOH replaces a surface OH with OAc, releasing H₂O", "equation": "OH* + AcOH → OAc* + H₂O", "notation": "A star marks what is bound to the surface.", "molecules": ["AcOH, acetic acid", "H₂O, water"], "structure_from": "r²SCAN+rVV10 in our DFT code relaxed it, after a search with a learned potential. In that functional the step's energy is -0.64 eV, where a negative one is downhill. That doesn't show that the step occurs, and the product may have lower forms.", "series": ["Core levels after a step on several surfaces: AcOH replaces a surface OH with OAc, releasing H₂O, changing the surface", "Core levels after a step on hydroxylated β-Ga₂O₃(010), with 5.8 terminal OH and 5.8 bridging OH per nm²: HY replaces a surface OH with Y, releasing H₂O, changing the molecule HY"], "slab": "The slab was cut from the bulk crystal, with 6 planes, of which the lowest 2 are held. Water was split on it, at places that were sought with the learned potential PET-MAD and ranked in r²SCAN+rVV10. Its back has the same ending, which is held too. Here its cell has 89 O, 48 Ga, 34 H and 2 C in all, on 1.37 nm², which makes 0.73 of the added species per nm². The clean face is metastable, as a rearranged form of a slab of 168 atoms lies about 0.9 eV lower in r²SCAN+rVV10.", "definition": "A binding energy is the energy that takes one electron out of that atom's core shell, with the other electrons relaxed and the nuclei held, as in the main line of an X-ray photoelectron spectrum (XPS). It counts from the clean face's vacuum level, with the substrate's own lines held where they are on the clean face, as spectra are aligned in practice. A measured spectrum counts from the sample's Fermi level, and so lies several eV lower, so it's the distances between the lines here, the substrate's included, that compare with one. A shift is this line less the other, so that a positive one is a higher binding energy. Its initial-state part is the change in the depth of the shell's Kohn–Sham level without a hole, and its final-state part is the rest, which is negative where the hole is better screened. Satellites, multiplets and vibrations are left out.", "method": "Plane-wave PAW DFT in VASP 6.6.1, in r²SCAN, HSE06 and PBEsol, all on that one structure, with a cutoff of 450 eV, real-space projectors, Gaussian smearing of 0.05 eV, the Γ point, and the Coulomb kernel cut off across the vacuum. The PAW files are O, Ga_d, H and C. Each energy is the difference of two self-consistent total energies, with and without the hole (ΔSCF). The hole is spherical and has no spin, and the rest of the core is frozen. The runs have no spin. The electron leaves the slab. Our own classical correction turns the thin slab, with a hole in every cell, into a thick solid with one hole. It treats the hole as a charge in a layered dielectric (after Komsa and Pasquarello, Phys. Rev. Lett. 110, 095505, 2013), whose permittivity is the slab's own answer to a field in r²SCAN. With a hole the bands' fillings are held, with few or no empty bands, so VASP's warnings of too few bands and of their order are expected. The energy is minimised until a step gains under 3 meV, or for at most 16 steps (twice, if those still gain over 30), in PBEsol from the ground state's orbitals, and then in each other functional from the last one's. That aims at the state which grows out of the ground state, though where the hole pulls an empty level down, electrons can drift into it. Charges are Bader's, from critic2, and count the hole's own. They're only a rough guide to a shift, since a hole makes its atom's basin swell, and the border between two atoms of one element moves easily. So a species' gain of Bader electrons overstates what the hole draws from the slab, most of all where its atom is bonded to the surface. A bond here is a distance within about 0.4 Å of the sum of two covalent radii.", "scale": "The calculation gives only differences, so each functional is made to match one measured line of each element, which no shift depends on: O 1s at 539.9 eV in H2O gas (as given by Ozaki et al., 2016); C 1s at 290.84 eV in CH4 gas (as given by Wang and Chong, 2025); Ga 2p3/2 at 1116.4 eV from the Fermi level in gallium (as given by the X-Ray Data Booklet), with HSE06 made to match r²SCAN on GaMe3 gas instead. ", "known_errors": "Our lab check was on OH, water and small molecules on oxides, half of them on TiO₂. r²SCAN missed 14 measured shifts between two lines of one element in one sample by 0.30 eV on average, or 11% of their mean size (HSE06 by 0.31 eV and PBEsol by 0.29 eV), and by 1.1 at most, and had the right sign in 14 of the 14 of 0.2 eV or more. It missed 4 distances between lines of unlike elements by 0.34 eV on average, or 0.16% (HSE06 by 0.26 eV and PBEsol by 0.53 eV), and by 0.5 at most. That met our own marks. It had no case like this one, with such a species on this sort of substrate, so these values' errors may be larger. The scale of Ga is set in a metallic crystal, and carries over to other materials less well. On such scales r²SCAN's binding energies of gases were off from measurements by -0.1 to +0.1 eV for Sn, -1.2 to -0.3 eV for Ti, -1.1 to -0.3 eV for Cr, +0.3 to +0.4 eV for Fe and +0.2 to +0.9 eV for Co (at most 0.3%), and no other element was tested. A distance between such a line and another element's has that error too, and shifts between like compounds should be surer. On the molecules by which we chose the PAW files, r²SCAN's shifts differed on average from those of all-electron PySCF, whose whole core relaxes, by 0.03 eV for O (2%; 8 molecules; 0.05 eV in the final-state part alone), 0.05 eV for C (1%; 10 molecules; 0.03 eV in the final-state part alone) and 0.04 eV for Ga (2%; 4 molecules; 0.29 eV in the final-state part alone). In tests on a few insulators and semiconductors, a line moved by 0.03 eV on average and 0.16 at most with the holes twice as far apart, at the same coverage (21 holes, in PBEsol); by 0.03 eV on average and 0.10 at most with a thicker slab (9 holes, in PBEsol); by 0.01 eV on average and 0.08 at most with a finer k-mesh (15 holes, in PBEsol); by 0.03 eV on average and 0.13 at most with a cutoff of 600 eV and exact projectors (9 holes, in r²SCAN). Between our thin slabs of one compound, the distance of the substrate's own lines from each other varies by up to about 0.4 eV (0.7 in SrTiO₃). No shift of a surface species from a free molecule was checked against measurements, and such a one also has the error of the face's vacuum level. The lines are for this coverage, and include the field of the species in the other cells. In three PBEsol tests outside metals, a quarter of the coverage moved a line by 0.14 to 0.37 eV, or 14 to 27% of the species' change to the vacuum level. A line also depends on its structure: bonds 0.02 Å shorter moved one molecule's Hf 4f by 0.22 eV.", "substrate": {"about": "Its own lines are of a hole on one atom near the clean slab's middle, which is only 6 Å under its outermost atoms, moved by their initial-state shifts to the mean of that element's atoms there.", "binding_energy_eV": {"Ga 2p3/2": {"r²SCAN": 1122.49, "HSE06": 1122.66, "PBEsol": 1122.23}, "O 1s": {"r²SCAN": 535.74, "HSE06": 535.76, "PBEsol": 535.77}}, "standard_deviation_of_those_atoms'_levels_in_r²SCAN_eV": {"Ga": 0.1, "O": 0.19}, "electronic_permittivity_in_the_slab's_middle_in_r²SCAN": 3.8, "change_of_the_vacuum_level_from_the_clean_face's_in_r²SCAN_eV": -0.21}, "lines": [{"line": "O 1s", "atom": "O1", "which_is": "O in C2H3O2, bonded to C, and to Ga of the surface", "atoms_like_it_with_itself": 2, "bond_lengths_ang": {"C": [1.26], "surface Ga": [2.09]}, "height_over_the_clean_face's_outermost_heavy_atom_ang": 0.0, "binding_energy_eV": {"r²SCAN": 537.04, "HSE06": 537.04, "PBEsol": 537.04}, "shifts": [{"from": "the substrate's own line", "eV": {"r²SCAN": 1.3, "HSE06": 1.29, "PBEsol": 1.27}, "initial-state_part_in_r²SCAN_eV": 0.41, "final-state_part_in_r²SCAN_eV": 0.89}, {"from": "free AcOH's O bonded to C", "eV": {"r²SCAN": -1.14, "HSE06": -1.15, "PBEsol": -1.22}, "initial-state_part_in_r²SCAN_eV": 0.59, "final-state_part_in_r²SCAN_eV": -1.73}], "in_r²SCAN": {"bader_charge_without_and_with_the_hole_e": [-1.22, -0.71], "species'_gain_of_bader_electrons_with_the_hole": 0.18, "range_of_the_like_atoms'_initial-state_shifts_from_this_one_eV": [0.0, 0.1], "correction_for_the_hole's_images_already_included_eV": 2.59}}, {"line": "C 1s", "atom": "C2", "which_is": "C in C2H3O2, bonded to 2 O and C", "atoms_like_it_with_itself": 1, "bond_lengths_ang": {"O": [1.26, 1.29], "C": [1.49]}, "height_over_the_clean_face's_outermost_heavy_atom_ang": 0.5, "doubt": "Its energy was slow to settle, probably as electrons drifted into a level that the hole pulls down. So every functional's value may include some or all of that transfer, and a measured line may be split, or lie higher. ", "binding_energy_eV": {"r²SCAN": 293.83, "HSE06": 294.12, "PBEsol": 293.63}, "shifts": [{"from": "free AcOH's C bonded to 2 O and C", "eV": {"r²SCAN": -1.43, "HSE06": -1.35, "PBEsol": -1.53}, "initial-state_part_in_r²SCAN_eV": 0.23, "final-state_part_in_r²SCAN_eV": -1.66}], "in_r²SCAN": {"bader_charge_without_and_with_the_hole_e": [1.59, 0.41], "species'_gain_of_bader_electrons_with_the_hole": 0.21, "correction_for_the_hole's_images_already_included_eV": 2.62}}, {"line": "C 1s", "atom": "C3", "which_is": "C in C2H3O2, bonded to 3 H and C", "atoms_like_it_with_itself": 1, "bond_lengths_ang": {"H": [1.09, 1.09, 1.09], "C": [1.49]}, "height_over_the_clean_face's_outermost_heavy_atom_ang": 2.0, "binding_energy_eV": {"r²SCAN": 290.7, "HSE06": 290.77, "PBEsol": 290.63}, "shifts": [{"from": "free AcOH's C bonded to 3 H and C", "eV": {"r²SCAN": -0.88, "HSE06": -0.84, "PBEsol": -0.93}, "initial-state_part_in_r²SCAN_eV": 0.15, "final-state_part_in_r²SCAN_eV": -1.03}], "in_r²SCAN": {"bader_charge_without_and_with_the_hole_e": [0.01, -1.14], "species'_gain_of_bader_electrons_with_the_hole": 0.12, "correction_for_the_hole's_images_already_included_eV": 2.87}}, {"line": "Ga 2p3/2", "atom": "Ga4", "which_is": "surface Ga bonded to 4 O, and to 2 O of the species", "atoms_like_it_with_itself": 1, "bond_lengths_ang": {"O": [1.91, 1.93, 1.96, 1.99], "species O": [2.04, 2.09]}, "height_over_the_clean_face's_outermost_heavy_atom_ang": -1.9, "binding_energy_eV": {"r²SCAN": 1122.55, "HSE06": 1122.74, "PBEsol": 1122.29}, "shifts": [{"from": "the substrate's own line", "eV": {"r²SCAN": 0.06, "HSE06": 0.07, "PBEsol": 0.06}, "initial-state_part_in_r²SCAN_eV": -0.13, "final-state_part_in_r²SCAN_eV": 0.19}], "in_r²SCAN": {"bader_charge_without_and_with_the_hole_e": [1.98, 2.38], "correction_for_the_hole's_images_already_included_eV": 2.38}}], "agreement_of_the_functionals": {"shifts_whose_sign_they_agree_on": 4, "shifts_whose_sign_they_disagree_on": 0, "other_shifts_within_0.1_eV_of_zero_in_one_or_more": 1, "their_mean_span": "0.08 eV, or 8% of the shifts' mean size"}, "clean_face's_top_atoms'_binding_energies_in_r²SCAN_eV": ["O bonded to H and Ga, 0.2 Å deep: 536.30", "O bonded to H and Ga, 0.6 Å deep: 536.90", "Ga bonded to 4 O, 1.6 Å deep: 1122.52", "O bonded to H and 2 Ga, 1.7 Å deep: 536.92", "Ga bonded to 5 O, 1.9 Å deep: 1122.60", "Ga bonded to 6 O, 3.2 Å deep: 1122.49", "O bonded to 3 Ga, 1.9 Å deep: 535.66", "O bonded to 4 Ga, 3.3 Å deep: 535.92", "Ga bonded to 4 O, 3.4 Å deep: 1122.70"], "structure": {"about": "In Å, with z along the outward normal. The atoms with lines are numbered, and the rest of the species and the slab's nearest atoms follow.", "cell_ang": [[11.595, 0.0, 0.0], [-2.913, 11.854, 0.0], [0.0, 0.0, 24.0]], "atoms": ["O1 0.00 0.00 0.00", "C2 -1.15 -0.05 0.51", "C3 -1.37 -0.08 1.98", "Ga4 -0.90 0.02 -1.89", "O -2.16 -0.07 -0.29", "H -1.93 0.81 2.27", "H -0.43 -0.11 2.51", "H -1.99 -0.94 2.23", "O -0.74 1.92 -1.93", "O -2.12 0.03 -3.37", "O -0.77 -1.93 -1.83", "O 0.50 0.12 -3.30", "H -3.36 -1.50 -1.05", "H -1.26 -2.43 -1.13", "O -3.77 -1.91 -1.83", "Ga 0.67 2.16 -3.25", "H 1.42 2.42 -1.00", "Ga -0.90 -0.01 -4.88", "O -3.84 2.02 -1.78", "H 2.56 -1.43 -1.12", "H 3.11 0.45 -0.14", "Ga -2.21 2.95 -1.71", "Ga -3.73 -0.80 -3.33", "Ga -0.72 -2.96 -3.36", "O 2.04 -1.95 -1.81", "O 1.97 2.07 -1.74", "H -4.38 2.35 -1.02", "Ga 2.04 -0.88 -3.34", "O -2.38 -3.51 -0.41", "O -0.68 1.97 -4.83", "O -0.73 -1.93 -4.88"]}, "run_times": ["the ground state of a slab in VASP, in PBEsol and then r²SCAN and then HSE06, with its answer to a field (173 atoms): 4,151 s on 16 vCPUs (AMD EPYC).", "a core hole of a slab in VASP, in PBEsol and then r²SCAN and then HSE06, 4 runs (173 atoms): 2,049 to 3,070 s each on 16 vCPUs (Intel Xeon)."]}